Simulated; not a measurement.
{"formula": "ZrNb2Ga", "space_group": "Cmcm", "property": "plasma frequency and Fermi velocity", "method": {"name": "r²SCAN", "program": "The DFT code and BoltzTraP2 26.3.1", "known_error": "In our tests on 28 metals, its plasma frequencies missed the measured ones by 13% in the median and were mostly too high, most of all in the magnets Fe and FeSn, at 1.7 and 2.6 times the measured."}, "notes": ["BoltzTraP2 interpolated the bands from 654 irreducible k-points. The sums over the Fermi surface are at 300 K, without spin–orbit coupling. The plasma frequency is Drude's, unscreened. All electrons are taken to have one mean free path λ, which isn't calculated. Correlations that make electrons heavier are left out."], "caution": "The crystal's structure or ground state is in some doubt; see the notes after the results.", "structure": {"cell": {"a": 3.513, "b": 20.152, "c": 4.224}, "sites": [["Zr", "4c", 0, 0.1953, 0.25], ["Nb", "4c", 0, 0.5649, 0.25], ["Nb", "4c", 0, 0.9441, 0.25], ["Ga", "4c", 0, 0.3371, 0.25]], "relaxed_in": "r²SCAN", "starting_structure": "a calculated one from the Alexandria database"}, "values": {"plasma_frequency_eV": 4.08, "rms_fermi_velocity_1e5_m_per_s": 3.7, "resistivity_times_mean_free_path_1e-16_ohm_m2": 12.0, "lowest_plasma_frequency_eV": 2.67, "highest_plasma_frequency_eV": 5.21, "resistivity_times_mean_free_path_along_best_axis_1e-16_ohm_m2": 7.51, "resistivity_times_mean_free_path_along_worst_axis_1e-16_ohm_m2": 23.1}, "ground_state": {"method": "r²SCAN", "program": "dft", "energy_above_hull_meV_per_atom": 26, "magnetic_order": "none"}, "notes_on_the_results": {"notes": ["The plasma frequency is 5.21 eV along a, 3.95 along c and 2.67 along b, with a root mean square of 4.08. On their own k-mesh, these sums have 0.87 states per eV and atom at the Fermi level.", "The resistivity times λ is 7.51 × 10⁻¹⁶ Ω m² along a, 13.8 along c and 23.1 along b, with a harmonic mean of 12.0.", "The remaining notes are on the crystal's structure and ground state.", "The crystal's relaxation moved far from the starting structure."]}, "run_times": {"this_property": ["r²SCAN single point with band energies (8 atoms, 384 k-points, bands at 108 k-points): 20 s on 4 vCPUs (Intel Xeon).", "r²SCAN single point with band energies, 4 runs (8 atoms, 384 k-points): from 7 s (bands at 265 k-points) to 14 s (bands at 654 k-points) on 16 vCPUs (AMD EPYC), summing to 42 s.", "BoltzTraP2, band interpolation and Boltzmann transport, 3 runs (8 atoms): from 4 s (7 bands, 108 irreducible k-points) to 6 s (8 bands, 654 irreducible k-points) on 4 vCPUs (AMD EPYC), summing to 14 s.", "Together these used 13 vCPU-minutes."]}}